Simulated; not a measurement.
{"formula": "CsErZnSe3", "space_group": "Cmcm", "property": "point defect", "of": {"defect": "Al on Zn's site"}, "method": {"name": "HSE06 supercell at one k-point, with the atoms held where r²SCAN+rVV10 left them after a search in PBEsol, and corrected for its size", "program": "VASP 6.6.1, with our DFT code for the band gap and the permittivities, and pydefect 0.10.1 for the correction"}, "notes": ["Charges from +1 to −1 were calculated, in a supercell of 48 atoms whose images lie 10.0 Å apart. There, at one mean-value k-point, away from Γ, VASP relaxed twelve defect structures with PBEsol, and then, with r²SCAN+rVV10, the best at each charge that the defect held. A relaxation stops, often at its first step in the second functional, once it is predicted to gain under 4 meV more in the first or 8 meV in the second, and that gain is counted. One that runs out of steps may have up to 50 meV left. The size correction (after Kumagai and Oba) uses a static permittivity of 6.7 to 12.3 by axis.", "Only the nearest neighbours are listed, so longer bonds may be left out.", "The remaining notes are on the crystal's structure and ground state.", "Er is calculated as trivalent, with its 4f electrons held in the core, so their moment and levels are left out. Its PAW file is pslibrary's, regenerated with an added f projector that was set by agreement with VASP.", "The gap in r²SCAN+rVV10 is usually too narrow, but the 4f levels that are left out, above all Pr's and Tb's, can really lie inside a wide gap, and make the real one narrower still."], "caution": "Some of these results are doubtful; see the notes after them.", "values": {"host_band_gap_eV": 3.05, "stable_charges": null, "transition_levels": [{"charges": "+1/-1", "above_valence_band_eV": null, "below_conduction_band_eV": null}]}, "structure": {"cell": {"a": 4.092, "b": 15.799, "c": 10.8}, "sites": [["Cs", "4c", 0, 0.2587, 0.25], ["Er", "4a", 0, 0, 0], ["Zn", "4c", 0, 0.5407, 0.25], ["Se", "4c", 0, 0.946, 0.25], ["Se", "8f", 0, 0.3817, 0.5564]], "relaxed_in": "r²SCAN+rVV10", "starting_structure": "a measured one from the Crystallography Open Database"}, "ground_state": {"method": "r²SCAN+rVV10", "program": "our DFT code", "energy_above_hull_meV_per_atom": 0, "magnetic_order_without_4f_moments": "none"}, "notes_on_the_results": {"notes": ["VASP then ran HSE06 on two of the defect's structures and on the perfect cell, with the atoms held. Those are the states that were stable in r²SCAN or might become so, and the hybrid hasn't tested any other charge. The valence-band top is the perfect cell's highest level, moved by r²SCAN's step from its k-point to the true top, and the gap of 3.0 eV is HSE06's by our DFT code. The 4f electrons of Er are held in the core, so any band edge, level or trapping that they would bring is left out.", "As the Fermi level rises through the gap, the defect's charge seems to go from +1 to −1. (+1/−1) isn't settled: at a charge of 0, the search for a trapped electron found only one that has at most a quarter of its orbital on any one atom, and whose depth this method can't give. Whatever that state's energy, the charges +1 and −1 cross 2.93 eV above the valence-band top and 0.12 eV below the conduction-band bottom, so the donor level is at least that deep. The charge of −1 may not be stable at all, since the state at a charge of 0 may lie lower.", "Counting from the valence-band top, the study from r²SCAN+rVV10's energies, in the same gap, has (+1/−1) unsettled at 2.80 eV.", "At a charge of +1, it has 4 Se at 2.36 to 2.44 Å, where Zn had 4 Se at 2.42 to 2.54 Å. At a charge of −1, it has 3 Se at 2.39 to 2.49 Å and 1 Zn at 2.47 Å, where Zn had 4 Se at 2.42 to 2.54 Å (of which 1 Se is now 3.20 Å away), and lies 0.8 Å off the site, and one Zn atom has moved 1.2 Å towards the defect's site.", "HSE06 often makes so wide a gap too narrow, by a few tenths of an eV or, in the widest, by over 2 eV, so levels may lie further from one edge or both than is given, and one just inside the true gap may be missed."], "on_the_method": {"known_error": "Twenty donors' levels were 0.13 eV from measured ones on average, but the eight deeper than 0.1 eV were 0.3 off and the worst 1.2."}}, "run_times": {"this_property": ["Our DFT code, r²SCAN single point, 2 runs (12 atoms): 16 s (48 k-points) and 25 s (120 k-points) on 4 vCPUs (Intel Xeon).", "Our DFT code, r²SCAN single point with band energies (12 atoms, 48 k-points, bands at 49 k-points): 9 s on 16 vCPUs (AMD EPYC).", "Our DFT code, r²SCAN single point with band energies (12 atoms, 48 k-points, bands at 8 k-points): 17 s on 4 vCPUs (Intel Xeon).", "Our DFT code, HSE06 single point with band energies (12 atoms, 48 k-points, bands at 1 k-point): 5.4 min on 16 vCPUs (Intel Xeon).", "Our DFT code, r²SCAN single point with band energies (12 atoms, 81 k-points, bands at 4 k-points): 59 s on 4 vCPUs (Intel Xeon).", "Our DFT code, r²SCAN DFPT Γ-point phonons, permittivity and Born charges with their ground state (12 atoms, 81 k-points, 768-point k-mesh for the field's response in a reduced basis): 32 min on 16 vCPUs (Intel Xeon).", "pydefect, finite-size charge corrections, 16 runs: 1 to 4 s each on 4 vCPUs (AMD EPYC), summing to 36 s.", "Its runs, timed or not, include those on the perfect crystal, and the semilocal search for the defect's structures."]}}